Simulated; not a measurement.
{"property": "binding energies and charge levels of a defect pair", "host": "zinc-blende ZnSe", "formula": "ZnSe", "space_group": "F-43m", "defect": "Cl on a site of Se next to Cl on a site of Se", "symbol": "Cl_Se–Cl_Se", "method": "The defects' values and the gaps are calculated by DFT, and not measured. The main ones are the hybrid HSE06's, with r²SCAN's beside them where those were obtained. The program is the DFT code, a plane-wave PAW code, at 420 eV, with one mean-value k-point in each supercell. In every functional the cell is held at r²SCAN's lattice, and the host's sites and the distances between them are r²SCAN's. At each charge r²SCAN relaxed many starts in the small cell (sites, bonds made or broken, spins and random moves), and the best of those in the main cell. HSE06 then relaxed the best few at the charges that might be stable, with further starts where a carrier might settle on one atom. Charged cells have Kumagai and Oba's correction (Phys. Rev. B 89, 195205), by our own code, with the static permittivity. Band edges are the perfect crystal's in the same functional, a hybrid's from a coarse mesh plus r²SCAN's change to a fine one, and they aren't shifted to the measured gap. As a check of the size, r²SCAN's lowest structures were relaxed again in the large cell. There is no spin–orbit coupling, dispersion term or vibrational energy. Each run's spin is collinear and fixed. Open shells with no net spin were tried only on dangling bonds in a covalent crystal, or where some moments had turned over by themselves. Holes on separate anions were mostly tried only with parallel spins, so their net spin is undecided.", "known_error": "Against 60 measured levels of pairs, most of them in Si and none a deep one in an oxide, this method's HSE06 missed by 0.09 eV on average and by at most 0.42, so close levels or spins may be in the wrong order, and 14 of the 60 came out metastable or at or beyond a band's edge. Against 18 measured binding energies HSE06 missed by 0.21 eV on average and by at most 0.74, nearly always binding too strongly. Other functionals' values weren't checked against measurements. Levels in wide-gap oxides and nitrides are probably less sure, since they move with the share of exact exchange. The large cell moved about 95% of r²SCAN's levels and bindings by 0.09 eV or less, though it tends to move a layered host's further. Searching 61 defects again, with three times the random moves, found a lower state in HSE06 for 5 of them, by 0.2 to 0.5 eV, and at 7 of 183 stable charges.", "definitions": "The two parts are nearest neighbours of their kinds of site, and an interstitial lies beside its partner or on an atom beside it. A binding energy is the separate parts' energy less the pair's, so it's positive where they attract. At a fixed charge the parts share it in the cheapest way that their counted states allow, which may leave a hole (h⁺) or an electron (e⁻) to the crystal. At a given Fermi level each has its own stable charge, and electrons come and go at that level. A neutral defect is the lowest of its neutral state and its charged ones with their carriers given to the crystal, at the band's edge or self-trapped. Each charge has the lowest sites, shape and spin that were found for it, so a level may join states on unlike sites. Levels are thermodynamic. Stable charges, structures and unlabelled values are HSE06's. A level at or just beyond an edge is of a localised state, and may lie inside the real gap, above all where HSE06's is too narrow. Another functional's values are for the same charges, from its own valence band, and may lie outside its own gap. They're left out where no such state was obtained in it, or its lowest isn't counted. A state isn't counted if a carrier has over 30% of its weight spread on the far half of the atoms, so shallow, hydrogen-like levels are missing, and such a donor or acceptor shows as charged across the gap. Nor is one in which the host breaks down at an extreme charge, by joining its anions with more holes than the parts bring or by further atoms leaving their sites, though most that have a milder charge's shape do count, as do most pairs with v_O at +2. Such states weren't searched in full. A state's energy is its cell's less the perfect cell's, with its electrons exchanged at the valence band's top and no reservoir for its atoms. Its nearest atoms are in Å from its middle. An atom's moment is the spin in its share of the cell, which can be a neighbour's dangling bond's. A small v is a vacancy.", "notes_with_values_in_HSE06_unless_they_name_another_method": ["Some of these results are doubtful; see the notes after them."], "band_gap_eV": {"HSE06": 2.42, "r2SCAN": 1.87}, "binding_energies": {"at_fixed_charge": [{"reaction": "Cl_Se(+1) + Cl_Se(+1) → Cl_Se–Cl_Se(+2)", "binding_eV": {"HSE06": -0.37, "r2SCAN": -0.36, "r2SCAN_in_the_large_cell": -0.36}}, {"reaction": "Cl_Se(+1) + Cl_Se(+1) + 2 e⁻ → Cl_Se–Cl_Se(0)", "binding_eV": {"HSE06": 0.38}}], "by_fermi_level_in_HSE06": [{"fermi_level": "the valence band's top", "reaction": "Cl_Se(+1) + Cl_Se(+1) → Cl_Se–Cl_Se(+2)", "binding_eV": {"HSE06": -0.37}}, {"fermi_level": "mid-gap", "reaction": "Cl_Se(+1) + Cl_Se(+1) → Cl_Se–Cl_Se(+2)", "binding_eV": {"HSE06": -0.37}}, {"fermi_level": "the conduction band's bottom", "reaction": "Cl_Se(+1) + Cl_Se(+1) + 2 e⁻ → Cl_Se–Cl_Se(0)", "binding_eV": {"HSE06": 0.38}}], "between_neutral_defects_in_HSE06": {"binding_eV": {"HSE06": 0.38}, "with_their_carriers_in_the_crystal": ["Cl_Se(+1)"]}, "further_apart_in_r2SCAN": {"charge": 2, "about": "Some pairings beyond nearest neighbours, on the nearest pair's kinds of site, each relaxed once at its spin, with no search. A negative energy means that it's bound more strongly.", "pairings": [{"sites_apart_Å": 5.67, "energy_above_the_nearest_pair_eV": {"r2SCAN": -0.1}}]}}, "stable_charges_in_HSE06": [2, 0], "charge_transition_levels": [{"transition": "(+2/0)", "above_valence_band_eV": {"HSE06": 2.04, "r2SCAN": 1.61, "r2SCAN_in_the_large_cell": 1.61}, "below_conduction_band_in_HSE06_eV": 0.37}], "levels_of_metastable_charges_between": [{"transition": "(+2/+1)", "above_valence_band_eV": {"HSE06": 2.37, "r2SCAN": 1.92}, "below_conduction_band_in_HSE06_eV": 0.05}, {"transition": "(+1/0)", "above_valence_band_eV": {"HSE06": 1.72, "r2SCAN": 1.3}, "below_conduction_band_in_HSE06_eV": 0.69}], "parts_alone": {"Cl_Se": {"stable_charges_in_HSE06": [1], "charge_transition_levels": []}}, "states": [{"method": "HSE06", "charge": 2, "stable_for_fermi_levels_eV": [0.0, 2.04], "net_spin_μB": 0, "structure": "One Cl lies on a 4-fold site of Se, with 4 Zn at 2.46 to 2.80 Å. One Cl lies on a 4-fold site of Se, with 4 Zn at 2.46 to 2.80 Å. Those two atoms are 3.85 Å apart.", "energy_eV": {"HSE06": 8778.706}, "of_which_Kumagai_Oba_correction_eV": 0.399, "nearest_atoms": ["Cl -1.36 -1.36 0.00", "Cl 1.36 1.36 0.00", "Zn 0.00 0.00 -1.53", "Zn 0.11 -2.96 1.51", "Zn 2.95 -0.11 1.51", "Zn -2.96 0.11 1.51", "Zn -0.11 2.95 1.51", "Zn 2.99 2.99 -1.58", "Zn -3.00 -3.00 -1.59"]}, {"method": "HSE06", "charge": 1, "stable_for_fermi_levels_eV": null, "net_spin_μB": 1, "structure": "One Zn lies between the sites, with 2 Se at 2.45 Å, 1 Cl at 2.48 Å and 1 Zn at 2.75 Å. One Cl lies on a 4-fold site of Se, with 3 Zn at 2.48 to 2.50 Å. One Cl lies 0.55 Å from a 4-fold site of Se, with 4 Zn at 2.45 to 3.11 Å. A 4-fold site of Zn is empty, 1.28 Å from the Zn, 2.64 Å from the Cl and 2.57 Å from the Cl. Its largest moments, in μB, are 0.33 on Zn and 0.20 on Zn.", "energy_eV": {"HSE06": 8781.071}, "of_which_Kumagai_Oba_correction_eV": 0.077}, {"method": "HSE06", "charge": 0, "stable_for_fermi_levels_eV": [2.04, 2.42], "net_spin_μB": 0, "structure": "One Zn lies between the sites, with 1 Zn at 2.37 Å, 2 Se at 2.55 Å and 1 Cl at 2.57 Å. One Cl lies between the sites, with 3 Zn at 2.38 to 2.57 Å. One Cl lies on a 4-fold site of Se, with 3 Zn at 2.48 to 2.49 Å. A 4-fold site of Se is empty, 1.92 Å from the Zn, 1.03 Å from the Cl and 4.20 Å from the Cl. A 4-fold site of Zn is empty, 1.41 Å from the Zn, 2.53 Å from the Cl and 2.70 Å from the Cl. The two empty sites are 2.45 Å apart.", "energy_eV": {"HSE06": 8782.793}, "of_which_Kumagai_Oba_correction_eV": 0, "nearest_atoms": ["Zn -0.61 -0.61 -1.35", "Cl -0.57 -0.57 1.22", "Cl 1.90 1.90 0.62", "Zn -2.29 -2.29 -1.24", "Zn 0.49 -2.53 2.07", "Zn -2.53 0.49 2.07", "Se -1.07 1.70 -2.34", "Se 1.70 -1.07 -2.34", "Zn 3.25 3.25 -0.97", "Zn 3.27 0.32 1.97", "Zn 0.32 3.27 1.97", "Zn -2.55 0.37 -3.79", "Zn 0.37 -2.55 -3.79", "Se 1.87 -1.04 3.42", "Se -1.04 1.87 3.42"], "next_state_found": {"method": "HSE06", "higher_by_eV": {"HSE06": 0.17}, "net_spin_μB": 0, "structure": "One Zn lies between the sites, with 1 Zn at 2.39 Å, 2 Se at 2.49 to 2.54 Å and 1 Cl at 2.69 Å. One Cl lies 0.82 Å from a 4-fold site of Se, with 3 Zn at 2.36 to 2.69 Å. One Cl lies 0.41 Å from a 4-fold site of Se, with 4 Zn at 2.46 to 2.83 Å. A 4-fold site of Zn is empty, 1.36 Å from the Zn, 2.73 Å from the Cl and 5.00 Å from the Cl."}}], "search": {"charges_tried": [-2, -1, 0, 1, 2, 3, 4], "r2SCAN_relaxations_in_the_small_cell": 328, "r2SCAN_relaxations_in_the_main_cell": 36, "HSE06_relaxations": 11}, "host_crystal": {"lattice": "relaxed in r²SCAN", "primitive_cell_Å": ["2.8330 -2.8330 0.0000", "-2.8330 0.0000 -2.8330", "2.8330 2.8330 0.0000"], "atoms_Å": ["Zn 0.0000 0.0000 0.0000", "Se 1.4165 -1.4165 -1.4165"], "static_permittivity_in_r2SCAN_xx_yy_zz": [9.5, 9.5, 9.5], "supercells": {"small": {"atoms": 64, "nearest_image_Å": 11.3}, "main": {"atoms": 216, "nearest_image_Å": 17.0, "matrix": [[-3, 0, 3], [-3, 0, -3], [-3, -6, -3]], "k_point": [0.23, -0.23, -0.25]}, "large": {"atoms": 440, "nearest_image_Å": 23.7}}}, "notes_on_the_results": {"notes_with_values_in_HSE06_unless_they_name_another_method": ["Cl_Se–Cl_Se(0) has more of the host's atoms off their sites than at +2, so its further carriers may be held by the rearranged host as much as by the defect."]}, "run_times": ["search of many r²SCAN relaxations, four at a time, in the small cell, 9 runs (64 atoms): 885 to 3,769 s each on 16 vCPUs (AMD EPYC).", "r²SCAN relaxation, in the main cell: 73 s on 32 vCPUs (AMD EPYC).", "r²SCAN relaxation, in the main cell, 37 runs: 7 to 18 s each on one H100.", "HSE06 band edges, in the primitive cell (2 atoms): 11 s on 32 vCPUs (AMD EPYC).", "r²SCAN band edges, in the primitive cell, 2 runs (2 atoms): 5 to 31 s each on 32 vCPUs (AMD EPYC).", "HSE06 relaxation, in the main cell, 12 runs: 16 to 51 s each on one H100.", "r²SCAN relaxation, in the large cell, 3 runs: 13 to 19 s each on one H100."]}